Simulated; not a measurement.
{"formula": "La6CoIn", "space_group": "C2/m", "property": "orbital make-up of the electronic states", "method": {"name": "r²SCAN, with Löwdin's projections of the states", "program": "our DFT code", "known_error": "In our tests on 61 crystals, our DFT code and VASP agreed within 0.05 eV on a centre and 1 point on a share nine times in ten, but another choice of orbitals often changes a share by 10 to 60% of itself, and typically moves a centre by 0.1 eV, or by 0.3 for an early metal's d and 0.7 for a metal's p."}, "notes": ["Our DFT code projects the states on free atoms' orbitals, made orthogonal by Löwdin's method, and our own script averages over energy, so counts and shares are approximate.", "A shell's centre is the mean energy of the middle 80% of its filled states, over all its element's atoms, and its marks are the means around their 10% and 90% points. Its count includes its share of the bonds, so a formally empty shell has one too.", "Energies are from the Fermi level, and states are counted down to −12 eV, or −17 for La 5d, In 5s and In 5p. A shell may have gaps between its marks, so its centre is a mean and needn't be a level. Weight in a distant band can pull a mark far out, and the centre too.", "Densities of states are of both spins, and are converged to about 5%, except beside narrow peaks and in dips. Those at the Fermi level are averaged over about 0.1 eV, so beside a steep edge they take in its tail.", "The rest of the states lies in shells that aren't named, such as most elements' outer s, or in no orbital, as between the atoms. Most metals' empty p shells aren't projected on, so their neighbours' counts and shares take in part of that weight.", "The d shell of La is wide enough to take in part of the neighbours' states, so its weight in the filled states and at the Fermi level can be too high.", "The f shell of La is empty in the free atom, so its count is mixed in from other states, and its weight in the filled states and at the Fermi level depends much on the projection.", "These states are calculated without spin–orbit coupling, which would split In 5p.", "The remaining notes are on the crystal's structure and ground state.", "r²SCAN puts the magnetic metals Cr, Fe and Co too low in energy beside many of their compounds, so one that has been made can seem unstable, most of all where that element is among its competing phases."], "structure": {"cell": {"a": 8.126, "b": 10.329, "c": 6.498, "beta": 104.28}, "sites": [["La", "4i", 0.2781, 0, 0.8971], ["La", "8j", 0.1122, 0.1961, 0.2887], ["Co", "2a", 0, 0, 0], ["In", "2d", 0, 0.5, 0.5]], "relaxed_in": "r²SCAN", "starting_structure": "a calculated one from the Alexandria database"}, "values": {"filled_shells": {"La 5d": {"electrons_per_atom": 2.3, "centre_eV": -1.19, "lower_mark_eV": -2.8, "upper_mark_eV": -0.2}, "La 4f": {"electrons_per_atom": 0.1, "centre_eV": -1.06, "lower_mark_eV": -2.4, "upper_mark_eV": -0.1}, "Co 3d": {"electrons_per_atom": 7.9, "centre_eV": -2.16, "lower_mark_eV": -2.5, "upper_mark_eV": -1.4}, "In 5s": {"electrons_per_atom": 1.2, "centre_eV": -5.19, "lower_mark_eV": -5.4, "upper_mark_eV": -3.9}, "In 5p": {"electrons_per_atom": 2.2, "centre_eV": -1.15, "lower_mark_eV": -2.2, "upper_mark_eV": -0.3}}, "states_at_the_fermi_level_per_eV_per_atom": 0.98, "mean_states_per_eV_per_atom_in_ranges_from_the_fermi_level": {"−1.5 to 0 eV": 1.14, "−0.3 to 0 eV": 1.21, "0 to 0.3 eV": 1.1, "0 to 1.5 eV": 1.34}, "shares_at_the_fermi_level_percent": {"La 5d": 69, "La 4f": 8, "In 5p": 8, "Co 3d": 4, "the rest": 11}, "states_at_the_fermi_level_per_eV_per_atom_of_its_element": {"La 5d": 0.9, "La 4f": 0.11, "Co 3d": 0.34, "In 5s": 0.023, "In 5p": 0.6}}, "ground_state": {"method": "r²SCAN", "program": "our DFT code", "energy_above_hull_meV_per_atom": 85, "magnetic_order": "none"}, "notes_on_the_results": {"notes": ["Within 1.5 eV of the Fermi level the density of states, per eV and atom and averaged over about 0.1 eV, is highest (2.01) at the upper end of that range. Within 1.5 eV of the Fermi level it is lowest (0.87) at the lower end of that range."]}, "run_times": {"this_property": ["Our DFT code, r²SCAN single point with density of states (8 atoms, 6×6×6 k-mesh, 11×11×11 k-mesh for the density of states): 40 s on 16 vCPUs (AMD EPYC)."]}}